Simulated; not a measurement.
{"material": "amorphous As₃₄Ge₂₉Se₃₇", "family": "infrared chalcogenide glasses", "design": {"base": "As", "second": "Ge", "second_percent": 29, "third": "Se", "third_percent": 37, "fourth": null, "fourth_percent": 0}, "nominal_atomic_percent": {"As": 34.0, "Ge": 29.0, "Se": 37.0}, "method": "One cell of this glass, which learned potentials quenched from the melt and DFT then relaxed. One cell's values scatter about the glass's. The melts were cooled under a load, which was chosen to bring six trial glasses near their measured densities. So fast a quench leaves more disorder than a real glass has, and the composition may really crystallise or unmix. VASP then calculated the cells in r²SCAN+rVV10 at one k-point, without spin. A cell counts as relaxed if no force is over 0.15 eV/Å. A learned potential proposes how the ions follow a strain or a field, and directions in which it slides are pinned. That can leave one cell's modulus a fifth too high. The moduli are Voigt's averages, an upper bound. Neighbours are counted within 0.4 Å of the sum of their covalent radii but not across four-membered rings, and their means are over the atoms. The mean bond length averages each kind of bond's median. The formation energy is from the elements' crystals and molecules, whose runs had their own cutoff and k-meshes, with no correction. The electrons' responses are plain r²SCAN's. The spectrum is of independent electrons on a finer mesh, with the empty bands raised by HSE06's shift. Tauc's line is fitted where α is 100,000 to 400,000 per cm. The index is at 1550 nm, from that spectrum alone. The index leaves out the defects' absorption, below the Tauc gap or under 0.25 eV in r²SCAN. A nearly gapless cell's index can be a fifth from the others'.", "check_against_measurements": {"summary": "Against measurements on chalcogenide films and glasses, this method's mean error, and its root-mean-square error in a change, were: density 3% low and 4% (32 cases, and 1 with no value); Young's modulus 14% low and 20% (32 cases); index 7% high and 11% (18 cases); dielectric constant κ 4% high and 24% (8 cases, and 2 with no value); Tauc gap 22% low and 29% (27 cases). Over amorphous materials of all sorts, they were 1% high and 2% for 50 bond lengths, and 1% high and 13% for 53 coordination numbers. Between like materials the Tauc gap did no better than predicting no change. There were too few cases to judge dielectric constant κ. No formation energy or thermal conductivity was compared.", "properties": {"density": {"bar": "met", "least_change_taken_as_resolved": "10%"}, "Young's modulus": {"bar": "missed, with an error in a change of 20%, against a bar of 13% and 44% for predicting no change", "least_change_taken_as_resolved": "22%"}, "refractive index": {"bar": "missed, with an error in a change of 11%, against a bar of 3.5% and 22% for predicting no change", "least_change_taken_as_resolved": "13%"}, "mean bond length": {"bar": "missed, with an error in a change of 2.7% among films, against a bar of 2% and 22% for predicting no change", "least_change_taken_as_resolved": "4%"}, "mean coordination number": {"bar": "missed, with an error in a change of 13% (15% among films), against a bar of 10% and 69% for predicting no change", "least_change_taken_as_resolved": "17%"}}, "failed": {"Tauc gap, between like materials": "an error in a change of 29%, against a bar of 9% and 24% for predicting no change"}}, "atoms_in_the_cell": {"As": 34, "Ge": 29, "Se": 37}, "density_g_per_cm3": 4.758, "youngs_modulus_gpa": 31.183, "mean_coordination": 2.9, "mean_bond_length_angstrom": 2.452, "formation_energy_ev_per_atom": -0.057, "static_dielectric_constant": 14.778, "refractive_index": 3.47, "tauc_gap_ev": 1.043, "bulk_modulus_gpa": 23.434, "shear_modulus_gpa": 12.198, "electronic_dielectric_constant": 10.625, "hse06_gap_between_levels_at_gamma_ev": 0.898, "failures": [], "structure_from_the_learned_potential": {"cubic_cell_side_angstrom": 13.861, "positions_angstrom": {"As": [[10.757, 1.148, 12.15], [6.945, 11.32, 3.702], [4.451, 10.864, 8.937], [11.779, 12.764, 11.807], [6.691, 8.297, 2.888], [4.6, 11.056, 6.496], [12.024, 4.103, 0.182], [1.179, 2.15, 2.733], [11.881, 7.09, 4.067], [1.516, 5.94, 1.148], [1.525, 4.72, 9.67], [0.574, 1.86, 12.125], [1.788, 6.898, 4.769], [1.851, 10.77, 0.133], [3.831, 3.733, 3.381], [3.211, 6.109, 2.919], [12.581, 1.716, 13.71], [2.022, 11.295, 8.664], [3.971, 10.268, 12.72], [12.694, 4.763, 4.152], [10.472, 10.198, 4.466], [0.88, 4.766, 5.578], [9.257, 11.658, 2.882], [13.364, 3.509, 10.58], [10.383, 12.253, 9.81], [3.175, 2.533, 1.348], [9.089, 0.575, 0.053], [3.588, 7.732, 6.339], [8.265, 5.559, 8.761], [13.322, 8.342, 2.458], [1.776, 12.212, 10.936], [11.534, 8.349, 10.462], [3.093, 0.387, 10.59], [9.969, 1.886, 1.991]], "Ge": [[7.618, 7.824, 12.157], [7.607, 2.356, 2.722], [1.201, 9.151, 9.553], [6.988, 10.749, 6.072], [13.782, 4.204, 1.98], [7.089, 1.903, 11.182], [6.194, 13.593, 4.189], [11.423, 8.852, 7.962], [11.589, 4.697, 8.475], [9.87, 10.085, 10.888], [9.096, 2.115, 9.5], [9.898, 7.795, 0.899], [5.726, 7.485, 5.044], [4.674, 13.463, 6.19], [9.517, 3.839, 5.962], [10.636, 11.878, 6.232], [0.033, 5.581, 7.837], [12.712, 10.591, 3.423], [4.822, 9.417, 1.715], [4.804, 7.804, 9.577], [5.069, 13.186, 9.662], [13.737, 13.767, 10.799], [6.168, 4.457, 3.038], [2.063, 1.07, 8.445], [9.834, 0.091, 3.686], [7.925, 9.366, 0.303], [5.429, 4.394, 12.986], [0.85, 13.473, 2.262], [2.272, 12.186, 3.992]], "Se": [[6.638, 6.281, 1.541], [7.816, 2.596, 13.454], [2.463, 0.412, 6.128], [2.657, 3.31, 8.093], [4.952, 3.012, 11.041], [9.779, 4.437, 10.326], [7.654, 3.427, 7.785], [7.382, 8.466, 6.516], [6.595, 5.261, 5.228], [2.616, 7.81, 10.827], [7.985, 1.217, 4.987], [5.857, 0.727, 7.901], [4.257, 6.053, 7.882], [11.343, 2.732, 7.209], [2.156, 13.143, 0.244], [6.691, 13.322, 11.381], [12.047, 11.407, 8.189], [9.434, 6.407, 12.839], [7.96, 8.984, 10.049], [0.429, 11.035, 5.141], [0.061, 8.072, 7.655], [12.206, 8.256, 0.397], [9.938, 6.374, 2.871], [9.439, 10.913, 13.079], [6.027, 0.673, 2.01], [5.554, 11.289, 0.427], [2.671, 4.334, 13.624], [4.188, 8.093, 13.727], [13.151, 5.256, 12.228], [12.57, 12.38, 1.802], [13.395, 9.702, 11.155], [11.527, 0.039, 5.333], [13.588, 0.746, 8.565], [8.478, 12.195, 7.25], [2.57, 10.052, 2.407], [10.064, 6.141, 7.1], [6.067, 6.191, 11.244]]}}, "structure_relaxed_by_dft": {"cubic_cell_side_angstrom": 13.828, "positions_angstrom": {"As": [[10.769, 1.185, 12.073], [6.891, 11.37, 3.699], [4.455, 10.768, 8.876], [11.76, 12.735, 11.822], [6.672, 8.362, 2.839], [4.588, 11.016, 6.437], [11.963, 4.116, 0.163], [1.19, 2.217, 2.729], [11.803, 7.057, 4.199], [1.491, 5.998, 1.162], [1.572, 4.681, 9.564], [0.667, 1.867, 12.138], [1.882, 7.017, 4.697], [1.714, 10.823, 0.086], [3.872, 3.79, 3.336], [3.266, 6.152, 2.848], [12.568, 1.746, 13.668], [2.019, 11.224, 8.657], [3.848, 10.276, 12.62], [12.737, 4.774, 4.236], [10.367, 10.209, 4.425], [1.07, 4.862, 5.503], [9.185, 11.721, 2.876], [13.378, 3.474, 10.585], [10.415, 12.18, 9.794], [3.178, 2.58, 1.305], [9.145, 0.594, 0.042], [3.665, 7.69, 6.352], [8.146, 5.457, 8.864], [13.286, 8.278, 2.56], [1.756, 12.123, 10.932], [11.518, 8.222, 10.328], [3.067, 0.317, 10.54], [9.974, 1.874, 2.039]], "Ge": [[7.62, 7.836, 12.311], [7.538, 2.471, 2.161], [1.214, 9.045, 9.509], [6.984, 10.694, 6.037], [13.712, 4.259, 1.988], [6.952, 1.806, 11.101], [6.196, 13.679, 4.201], [11.467, 8.791, 7.835], [11.613, 4.932, 8.829], [9.888, 9.983, 10.843], [9.221, 2.088, 9.144], [9.911, 7.726, 0.919], [5.76, 7.45, 4.98], [4.658, 13.448, 6.164], [9.657, 3.949, 6.004], [10.573, 11.834, 6.247], [0.018, 5.525, 7.694], [12.622, 10.577, 3.383], [4.799, 9.511, 1.64], [4.793, 7.643, 9.511], [5.052, 13.069, 9.64], [13.725, 13.734, 10.814], [6.202, 4.506, 2.897], [2.017, 0.963, 8.386], [9.716, 0.165, 3.793], [8.066, 9.473, 0.499], [5.423, 4.382, 13.0], [0.824, 13.499, 2.28], [2.239, 12.094, 3.958]], "Se": [[6.601, 6.365, 1.438], [7.882, 2.685, 13.469], [2.431, 0.4, 6.033], [2.542, 3.179, 7.929], [4.757, 2.918, 11.199], [9.418, 4.205, 10.488], [7.614, 3.424, 7.64], [7.463, 8.419, 6.422], [6.683, 5.234, 5.101], [2.605, 7.657, 10.773], [7.946, 1.253, 5.033], [5.8, 0.716, 7.926], [4.241, 5.889, 7.787], [11.271, 2.836, 7.559], [2.139, 13.177, 0.272], [6.632, 13.141, 11.382], [12.058, 11.349, 8.162], [9.437, 6.341, 12.831], [7.898, 8.943, 10.137], [0.373, 11.001, 5.119], [0.124, 8.06, 7.558], [12.261, 7.971, 0.466], [9.886, 6.367, 2.967], [9.594, 10.842, 13.049], [5.927, 0.679, 1.98], [5.455, 11.341, 0.263], [2.682, 4.424, 13.571], [4.188, 8.127, 13.64], [13.213, 5.241, 12.244], [12.508, 12.391, 1.807], [13.351, 9.597, 11.091], [11.433, 0.08, 5.419], [13.509, 0.658, 8.575], [8.442, 12.071, 7.338], [2.458, 10.025, 2.311], [9.964, 6.18, 7.254], [6.031, 6.182, 11.336]]}}, "run_times": ["melt and quench on a learned NEP in LAMMPS, and an anneal on PET-MAD-S 1.6, 6 runs (100 atoms): 1,154 to 1,703 s each on 4 vCPUs (AMD EPYC).", "r²SCAN+rVV10 relaxation in VASP, 6 runs (100 atoms): 300 to 1,896 s each on 16 vCPUs (AMD EPYC, Intel Xeon).", "r²SCAN response to a field in VASP, 4 runs (100 atoms): 2,286 to 3,455 s each on 16 vCPUs (AMD EPYC).", "r²SCAN+rVV10 force constants in VASP, 3 runs (100 atoms): 553 to 677 s each on 16 vCPUs (AMD EPYC).", "r²SCAN+rVV10 elastic constants in VASP, 6 runs (100 atoms): 897 to 1,231 s each on 16 vCPUs (AMD EPYC).", "HSE06 levels in VASP, 4 runs (100 atoms): 197 to 339 s each on 16 vCPUs (AMD EPYC, Intel Xeon).", "r²SCAN optical spectrum in VASP, 4 runs (100 atoms): 391 to 739 s each on 16 vCPUs (AMD EPYC, Intel Xeon).", "r²SCAN+rVV10 force constants in VASP, with no result: 366 s on 16 vCPUs (AMD EPYC)."]}